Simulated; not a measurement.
{"material": "amorphous B₀.₆Al₀.₄O₁.₅ on GaN", "family": "amorphous insulators on GaN and silicon carbide", "design": {"channel": "GaN", "host": "B", "guest": "Al", "share": 0.4, "nitrogen": 0}, "what": "one periodic stack of amorphous B₀.₆Al₀.₄O₁.₅ and GaN(0001), with two interfaces", "formula": "Al22Ga120B32H18N120O90", "method": "Quenched from the melt with the learned potential PET-MAD, and partly relaxed in r²SCAN with the channel's inner planes held. The barriers use this stack's line-up, HSE06 edges for the channel, and dielectric-dependent PBE0 edges for the vibrating glass. The channel is two mirrored halves, whose backs are capped with hydrogen and face each other across a gap.", "check_against_measurements": {"summary": "Barriers for holes were compared with 18 photoemission values from three groups, mostly of simple oxides on GaN. A change of insulator within one group's values was 0.63 eV off, against 1.03 eV for predicting no change, but among the metal oxides alone it was hardly better than predicting no change. Barriers for electrons failed the same check (1.6 eV off, no better than no change), and oxynitrides, the interface's own dipole and the other properties are unchecked.", "properties": {"barrier for holes": {"bar": "missed, with an error in a change of 0.63 eV, where 0.5 was allowed and predicting no change gives 1.03", "least_change_taken_as_resolved": "0.65 eV"}}, "failed": {"barrier for electrons": "an error in a change of 1.63 eV, against a bar of 0.50 and 1.60 for predicting no change"}}, "known_limit": "Against 12 measured cases on GaN and SiC, ten of this method's conduction edges were within about 0.8 eV, as often high as low. MgO's was about 3 eV too low, and that of an oxide of Al and Ti 1.5 eV too high. So a change in the barrier for electrons between insulators was no better than predicting none.", "caveats": ["By our own rule, a cell is partly crystallised if its cations' strongest Bragg peak is over half a perfect crystal's. Glassy ones have 0.15 to 0.4 of it, and some lie between.", "The hybrid's gaps of these glasses can miss those of real films by about 2 eV either way. Silica's is 9.9 eV against a measured 8.9 (Afanas'ev and Stesmans, 2000), and MgO's barriers on GaN are 2.3 eV for holes and 0.1 for electrons, against a measured 1.2 and 2.8 (Supardan and colleagues, 2019)."], "quench_ps": 13.8, "partly_crystallised": false, "strongest_bragg_peak_of_the_cations": 0.152, "barriers_ev": {"electrons": 3.52, "holes": 2.146}, "r2scan_gap_at_one_k_point_ev": 1.92, "largest_force_left_ev_angstrom": 0.081, "structure_from_learned_potential": {"lattice_angstrom": [[9.567, 5.524, 0.0], [-9.567, 5.524, 0.0], [0.0, 0.0, 48.006]], "sites_fractional": [["Ga", 0.9969, 0.5004, 0.5836], ["Ga", 0.167, 0.8369, 0.584], ["Ga", 0.0104, 0.0072, 0.5849], ["Ga", 0.1633, 0.3374, 0.5819], ["Ga", 0.3253, 0.6646, 0.585], ["Ga", 0.3338, 0.1689, 0.5831], ["Ga", 0.4921, 0.4938, 0.5875], ["Ga", 0.6698, 0.8354, 0.5852], ["Ga", 0.4954, 0.0011, 0.5817], ["Ga", 0.6616, 0.3294, 0.585], ["Ga", 0.836, 0.6687, 0.5819], ["Ga", 0.8349, 0.167, 0.5821], ["N", 0.1643, 0.6667, 0.5705], ["N", 0.3306, 0.0011, 0.5692], ["N", 0.1702, 0.1752, 0.57], ["N", 0.3322, 0.504, 0.5715], ["N", 0.4977, 0.8297, 0.5728], ["N", 0.4988, 0.3357, 0.5707], ["N", 0.6626, 0.665, 0.5728], ["N", 0.8367, 0.9978, 0.5713], ["N", 0.6672, 0.1651, 0.5703], ["N", 0.8292, 0.4962, 0.5708], ["N", 0.0001, 0.8376, 0.5703], ["N", 0.9965, 0.3363, 0.569], ["Ga", 0.1665, 0.6667, 0.5302], ["Ga", 0.3324, 0.0, 0.5296], ["Ga", 0.1672, 0.1675, 0.5299], ["Ga", 0.334, 0.5008, 0.5307], ["Ga", 0.4995, 0.8321, 0.5308], ["Ga", 0.5, 0.3341, 0.5306], ["Ga", 0.6652, 0.666, 0.5312], ["Ga", 0.8342, 0.9991, 0.5306], ["Ga", 0.6671, 0.1673, 0.53], ["Ga", 0.8326, 0.4985, 0.5303], ["Ga", 0.0006, 0.8346, 0.5301], ["Ga", 0.9995, 0.3341, 0.5293], ["N", 0.0, 0.5, 0.517], ["N", 0.1667, 0.8333, 0.517], ["N", 0.0, 0.0, 0.517], ["N", 0.1667, 0.3333, 0.517], ["N", 0.3333, 0.6667, 0.517], ["N", 0.3333, 0.1667, 0.517], ["N", 0.5, 0.5, 0.517], ["N", 0.6667, 0.8333, 0.517], ["N", 0.5, 0.0, 0.517], ["N", 0.6667, 0.3333, 0.517], ["N", 0.8333, 0.6667, 0.517], ["N", 0.8333, 0.1667, 0.517], ["Ga", 0.0, 0.5, 0.4763], ["Ga", 0.1667, 0.8333, 0.4763], ["Ga", 0.0, 0.0, 0.4763], ["Ga", 0.1667, 0.3333, 0.4763], ["Ga", 0.3333, 0.6667, 0.4763], ["Ga", 0.3333, 0.1667, 0.4763], ["Ga", 0.5, 0.5, 0.4763], ["Ga", 0.6667, 0.8333, 0.4763], ["Ga", 0.5, 0.0, 0.4763], ["Ga", 0.6667, 0.3333, 0.4763], ["Ga", 0.8333, 0.6667, 0.4763], ["Ga", 0.8333, 0.1667, 0.4763], ["N", 0.1667, 0.6667, 0.4629], ["N", 0.3333, 1.0, 0.4629], ["N", 0.1667, 0.1667, 0.4629], ["N", 0.3333, 0.5, 0.4629], ["N", 0.5, 0.8333, 0.4629], ["N", 0.5, 0.3333, 0.4629], ["N", 0.6667, 0.6667, 0.4629], ["N", 0.8333, 1.0, 0.4629], ["N", 0.6667, 0.1667, 0.4629], ["N", 0.8333, 0.5, 0.4629], ["N", 0.0, 0.8333, 0.4629], ["N", 1.0, 0.3333, 0.4629], ["Ga", 0.1667, 0.6667, 0.4222], ["Ga", 0.3333, 1.0, 0.4222], ["Ga", 0.1667, 0.1667, 0.4222], ["Ga", 0.3333, 0.5, 0.4222], ["Ga", 0.5, 0.8333, 0.4222], ["Ga", 0.5, 0.3333, 0.4222], ["Ga", 0.6667, 0.6667, 0.4222], ["Ga", 0.8333, 1.0, 0.4222], ["Ga", 0.6667, 0.1667, 0.4222], ["Ga", 0.8333, 0.5, 0.4222], ["Ga", 0.0, 0.8333, 0.4222], ["Ga", 1.0, 0.3333, 0.4222], ["N", 0.0, 0.5, 0.4088], ["N", 0.1667, 0.8333, 0.4088], ["N", 0.0, 0.0, 0.4088], ["N", 0.1667, 0.3333, 0.4088], ["N", 0.3333, 0.6667, 0.4088], ["N", 0.3333, 0.1667, 0.4088], ["N", 0.5, 0.5, 0.4088], ["N", 0.6667, 0.8333, 0.4088], ["N", 0.5, 0.0, 0.4088], ["N", 0.6667, 0.3333, 0.4088], ["N", 0.8333, 0.6667, 0.4088], ["N", 0.8333, 0.1667, 0.4088], ["Ga", 0.0, 0.5, 0.3681], ["Ga", 0.1667, 0.8333, 0.3681], ["Ga", 0.0, 0.0, 0.3681], ["Ga", 0.1667, 0.3333, 0.3681], ["Ga", 0.3333, 0.6667, 0.3681], ["Ga", 0.3333, 0.1667, 0.3681], ["Ga", 0.5, 0.5, 0.3681], ["Ga", 0.6667, 0.8333, 0.3681], ["Ga", 0.5, 0.0, 0.3681], ["Ga", 0.6667, 0.3333, 0.3681], ["Ga", 0.8333, 0.6667, 0.3681], ["Ga", 0.8333, 0.1667, 0.3681], ["N", 0.1667, 0.6667, 0.3547], ["N", 0.3333, 1.0, 0.3547], ["N", 0.1667, 0.1667, 0.3547], ["N", 0.3333, 0.5, 0.3547], ["N", 0.5, 0.8333, 0.3547], ["N", 0.5, 0.3333, 0.3547], ["N", 0.6667, 0.6667, 0.3547], ["N", 0.8333, 1.0, 0.3547], ["N", 0.6667, 0.1667, 0.3547], ["N", 0.8333, 0.5, 0.3547], ["N", 0.0, 0.8333, 0.3547], ["N", 1.0, 0.3333, 0.3547], ["H", 0.3333, 1.0, 0.3335], ["H", 0.1667, 0.1667, 0.3335], ["H", 0.3333, 0.5, 0.3335], ["H", 0.5, 0.8333, 0.3335], ["H", 0.6667, 0.6667, 0.3335], ["H", 0.6667, 0.1667, 0.3335], ["H", 0.8333, 0.5, 0.3335], ["H", 0.0, 0.8333, 0.3335], ["H", 1.0, 0.3333, 0.3335], ["Ga", 0.9982, 0.5093, 0.9969], ["Ga", 0.1494, 0.8123, 0.0009], ["Ga", 0.0077, 0.004, 0.0009], ["Ga", 0.1733, 0.34, 0.9984], ["Ga", 0.3382, 0.6747, 0.0011], ["Ga", 0.3247, 0.1625, 0.0021], ["Ga", 0.4991, 0.5084, 0.0007], ["Ga", 0.6729, 0.8472, 0.9992], ["Ga", 0.4945, 0.9986, 0.0005], ["Ga", 0.6625, 0.3311, 0.0002], ["Ga", 0.8306, 0.6684, 0.0009], ["Ga", 0.8321, 0.173, 0.9986], ["N", 0.1684, 0.6612, 0.0155], ["N", 0.3218, 0.9913, 0.0131], ["N", 0.1664, 0.1721, 0.0147], ["N", 0.3347, 0.507, 0.0141], ["N", 0.5075, 0.8406, 0.014], ["N", 0.4957, 0.3345, 0.0118], ["N", 0.6677, 0.6759, 0.0132], ["N", 0.8411, 0.0102, 0.012], ["N", 0.663, 0.1654, 0.0135], ["N", 0.8275, 0.499, 0.0131], ["N", 0.9952, 0.8323, 0.0145], ["N", 0.0014, 0.3395, 0.0103], ["Ga", 0.1667, 0.6654, 0.0548], ["Ga", 0.3314, 0.9978, 0.054], ["Ga", 0.1664, 0.1679, 0.0546], ["Ga", 0.3329, 0.5008, 0.0541], ["Ga", 0.5012, 0.8339, 0.0543], ["Ga", 0.4999, 0.3339, 0.0538], ["Ga", 0.6671, 0.6684, 0.0539], ["Ga", 0.8344, 0.0016, 0.0535], ["Ga", 0.6665, 0.1662, 0.0541], ["Ga", 0.8336, 0.5, 0.0538], ["Ga", 0.9997, 0.8332, 0.0546], ["Ga", 0.001, 0.3352, 0.0524], ["N", 0.0, 0.5, 0.0674], ["N", 0.1667, 0.8333, 0.0674], ["N", 0.0, 0.0, 0.0674], ["N", 0.1667, 0.3333, 0.0674], ["N", 0.3333, 0.6667, 0.0674], ["N", 0.3333, 0.1667, 0.0674], ["N", 0.5, 0.5, 0.0674], ["N", 0.6667, 0.8333, 0.0674], ["N", 0.5, 0.0, 0.0674], ["N", 0.6667, 0.3333, 0.0674], ["N", 0.8333, 0.6667, 0.0674], ["N", 0.8333, 0.1667, 0.0674], ["Ga", 0.0, 0.5, 0.1082], ["Ga", 0.1667, 0.8333, 0.1082], ["Ga", 0.0, 0.0, 0.1082], ["Ga", 0.1667, 0.3333, 0.1082], ["Ga", 0.3333, 0.6667, 0.1082], ["Ga", 0.3333, 0.1667, 0.1082], ["Ga", 0.5, 0.5, 0.1082], ["Ga", 0.6667, 0.8333, 0.1082], ["Ga", 0.5, 0.0, 0.1082], ["Ga", 0.6667, 0.3333, 0.1082], ["Ga", 0.8333, 0.6667, 0.1082], ["Ga", 0.8333, 0.1667, 0.1082], ["N", 0.1667, 0.6667, 0.1215], ["N", 0.3333, 1.0, 0.1215], ["N", 0.1667, 0.1667, 0.1215], ["N", 0.3333, 0.5, 0.1215], ["N", 0.5, 0.8333, 0.1215], ["N", 0.5, 0.3333, 0.1215], ["N", 0.6667, 0.6667, 0.1215], ["N", 0.8333, 1.0, 0.1215], ["N", 0.6667, 0.1667, 0.1215], ["N", 0.8333, 0.5, 0.1215], ["N", 0.0, 0.8333, 0.1215], ["N", 1.0, 0.3333, 0.1215], ["Ga", 0.1667, 0.6667, 0.1623], ["Ga", 0.3333, 1.0, 0.1623], ["Ga", 0.1667, 0.1667, 0.1623], ["Ga", 0.3333, 0.5, 0.1623], ["Ga", 0.5, 0.8333, 0.1623], ["Ga", 0.5, 0.3333, 0.1623], ["Ga", 0.6667, 0.6667, 0.1623], ["Ga", 0.8333, 1.0, 0.1623], ["Ga", 0.6667, 0.1667, 0.1623], ["Ga", 0.8333, 0.5, 0.1623], ["Ga", 0.0, 0.8333, 0.1623], ["Ga", 1.0, 0.3333, 0.1623], ["N", 0.0, 0.5, 0.1756], ["N", 0.1667, 0.8333, 0.1756], ["N", 0.0, 0.0, 0.1756], ["N", 0.1667, 0.3333, 0.1756], ["N", 0.3333, 0.6667, 0.1756], ["N", 0.3333, 0.1667, 0.1756], ["N", 0.5, 0.5, 0.1756], ["N", 0.6667, 0.8333, 0.1756], ["N", 0.5, 0.0, 0.1756], ["N", 0.6667, 0.3333, 0.1756], ["N", 0.8333, 0.6667, 0.1756], ["N", 0.8333, 0.1667, 0.1756], ["Ga", 0.0, 0.5, 0.2164], ["Ga", 0.1667, 0.8333, 0.2164], ["Ga", 0.0, 0.0, 0.2164], ["Ga", 0.1667, 0.3333, 0.2164], ["Ga", 0.3333, 0.6667, 0.2164], ["Ga", 0.3333, 0.1667, 0.2164], ["Ga", 0.5, 0.5, 0.2164], ["Ga", 0.6667, 0.8333, 0.2164], ["Ga", 0.5, 0.0, 0.2164], ["Ga", 0.6667, 0.3333, 0.2164], ["Ga", 0.8333, 0.6667, 0.2164], ["Ga", 0.8333, 0.1667, 0.2164], ["N", 0.1667, 0.6667, 0.2297], ["N", 0.3333, 1.0, 0.2297], ["N", 0.1667, 0.1667, 0.2297], ["N", 0.3333, 0.5, 0.2297], ["N", 0.5, 0.8333, 0.2297], ["N", 0.5, 0.3333, 0.2297], ["N", 0.6667, 0.6667, 0.2297], ["N", 0.8333, 1.0, 0.2297], ["N", 0.6667, 0.1667, 0.2297], ["N", 0.8333, 0.5, 0.2297], ["N", 0.0, 0.8333, 0.2297], ["N", 1.0, 0.3333, 0.2297], ["H", 0.3333, 1.0, 0.251], ["H", 0.1667, 0.1667, 0.251], ["H", 0.3333, 0.5, 0.251], ["H", 0.5, 0.8333, 0.251], ["H", 0.6667, 0.6667, 0.251], ["H", 0.6667, 0.1667, 0.251], ["H", 0.8333, 0.5, 0.251], ["H", 0.0, 0.8333, 0.251], ["H", 1.0, 0.3333, 0.251], ["Al", 0.2771, 0.2951, 0.8695], ["O", 0.9362, 0.9409, 0.711], ["O", 0.1298, 0.331, 0.7006], ["B", 0.3013, 0.928, 0.773], ["O", 0.6424, 0.1048, 0.6584], ["O", 0.648, 0.4486, 0.8993], ["O", 0.4999, 0.1312, 0.912], ["B", 0.0636, 0.3417, 0.7232], ["Al", 0.8041, 0.9441, 0.8493], ["B", 0.0158, 0.5602, 0.8464], ["O", 0.0967, 0.2272, 0.7926], ["B", 0.2136, 0.8705, 0.9175], ["O", 0.8018, 0.5299, 0.6595], ["B", 0.0036, 0.1171, 0.8921], ["O", 0.0257, 0.7676, 0.6736], ["O", 0.9157, 0.5813, 0.9121], ["O", 0.1766, 0.9609, 0.9278], ["Al", 0.4535, 0.1223, 0.8729], ["Al", 0.5986, 0.0812, 0.7677], ["Al", 0.8969, 0.8104, 0.6865], ["B", 0.99, 0.2363, 0.6322], ["O", 0.3118, 0.125, 0.9626], ["O", 0.7905, 0.1676, 0.9592], ["O", 0.1402, 0.4668, 0.662], ["Al", 0.2001, 0.9651, 0.8274], ["B", 0.9788, 0.975, 0.7371], ["O", 0.6334, 0.2752, 0.9616], ["O", 0.1, 0.2962, 0.747], ["O", 0.19, 0.0529, 0.6623], ["O", 0.0527, 0.6816, 0.971], ["O", 0.4332, 0.1422, 0.6716], ["B", 0.7704, 0.5761, 0.6362], ["B", 0.071, 0.8444, 0.7529], ["Al", 0.7911, 0.2832, 0.7183], ["B", 0.1637, 0.8064, 0.678], ["B", 0.3009, 0.7115, 0.6498], ["O", 0.2632, 0.9234, 0.6897], ["O", 0.978, 0.4965, 0.8208], ["O", 0.0219, 0.5142, 0.6237], ["B", 0.9564, 0.8524, 0.8291], ["O", 0.7626, 0.6571, 0.7043], ["O", 0.2702, 0.6194, 0.6262], ["O", 0.6708, 0.8696, 0.625], ["Al", 0.6724, 0.6943, 0.9492], ["B", 0.1332, 0.4863, 0.633], ["O", 0.2843, 0.9385, 0.8006], ["Al", 0.0319, 0.676, 0.6387], ["B", 0.7063, 0.047, 0.8184], ["Al", 0.2816, 0.7696, 0.8746], ["O", 0.1443, 0.209, 0.8938], ["O", 0.6589, 0.9783, 0.8436], ["O", 0.3259, 0.1344, 0.6211], ["O", 0.4438, 0.3369, 0.9277], ["Al", 0.6804, 0.4951, 0.6863], ["O", 0.3045, 0.8327, 0.9274], ["Al", 0.9119, 0.5919, 0.9478], ["B", 0.7476, 0.8828, 0.65], ["O", 0.2239, 0.2508, 0.8342], ["Al", 0.4713, 0.1963, 0.9427], ["O", 0.6488, 0.102, 0.8024], ["O", 0.3509, 0.4794, 0.869], ["O", 0.8651, 0.78, 0.8869], ["O", 0.3491, 0.7248, 0.9645], ["O", 0.6688, 0.4826, 0.7517], ["O", 0.7645, 0.1371, 0.7016], ["B", 0.3737, 0.8447, 0.9525], ["B", 0.0938, 0.3412, 0.6741], ["B", 0.371, 0.5723, 0.8889], ["O", 0.4312, 0.2851, 0.8792], ["O", 0.9374, 0.7375, 0.7508], ["O", 0.4841, 0.0003, 0.6196], ["O", 0.1832, 0.8308, 0.7579], ["O", 0.9203, 0.07, 0.9158], ["B", 0.0379, 0.4265, 0.8109], ["O", 0.87, 0.1602, 0.6192], ["Al", 0.9624, 0.0422, 0.7924], ["O", 0.9478, 0.0748, 0.8658], ["O", 0.0586, 0.9936, 0.9649], ["O", 0.6575, 0.6945, 0.9144], ["B", 0.2995, 0.048, 0.6753], ["O", 0.7103, 0.9476, 0.6706], ["Al", 0.971, 0.7099, 0.8822], ["O", 0.628, 0.3031, 0.6216], ["O", 0.6484, 0.5655, 0.6282], ["O", 0.8232, 0.8156, 0.8305], ["B", 0.7723, 0.2888, 0.9499], ["B", 0.6744, 0.3777, 0.7399], ["Al", 0.5652, 0.8995, 0.8775], ["O", 0.6915, 0.8385, 0.8772], ["O", 0.1012, 0.3773, 0.8286], ["O", 0.4059, 0.7143, 0.8813], ["O", 0.0742, 0.0505, 0.621], ["O", 0.6705, 0.9829, 0.7539], ["O", 0.6582, 0.2235, 0.8762], ["O", 0.4292, 0.9413, 0.8712], ["B", 0.1457, 0.2876, 0.8209], ["B", 0.7133, 0.0742, 0.6777], ["O", 0.6846, 0.2607, 0.7497], ["B", 0.077, 0.3143, 0.7733], ["O", 0.8319, 0.0468, 0.8118], ["O", 0.0384, 0.8141, 0.8438], ["O", 0.4249, 0.0027, 0.7599], ["O", 0.8811, 0.4225, 0.9601], ["Al", 0.7615, 0.6646, 0.742], ["O", 0.3531, 0.542, 0.9163], ["O", 0.8947, 0.9973, 0.7572], ["O", 0.7993, 0.6514, 0.9618], ["O", 0.2261, 0.3439, 0.9632], ["O", 0.0949, 0.9823, 0.7489], ["O", 0.5235, 0.4499, 0.6692], ["O", 0.4587, 0.9783, 0.9625], ["O", 0.1112, 0.3542, 0.6193], ["O", 0.8269, 0.8281, 0.6549], ["O", 0.6536, 0.0313, 0.9069], ["O", 0.7071, 0.8697, 0.9591], ["Al", 0.5099, 0.1556, 0.6392], ["O", 0.005, 0.221, 0.6599], ["O", 0.1594, 0.8202, 0.6208], ["O", 0.3044, 0.0676, 0.8529], ["O", 0.0353, 0.4021, 0.7827], ["O", 0.8819, 0.6543, 0.619], ["O", 0.4137, 0.4386, 0.6233], ["O", 0.4287, 0.7951, 0.6578], ["O", 0.7014, 0.3807, 0.7103], ["Al", 0.7728, 0.0296, 0.9344], ["B", 0.5118, 0.3644, 0.9012], ["B", 0.7411, 0.7673, 0.8933], ["O", 0.0456, 0.9646, 0.8103], ["O", 0.6921, 0.7731, 0.7504], ["Al", 0.3642, 0.4396, 0.9415], ["Al", 0.7848, 0.4197, 0.892], ["B", 0.5192, 0.4767, 0.6419], ["B", 0.6446, 0.1612, 0.9036], ["B", 0.1945, 0.0777, 0.6341], ["O", 0.9042, 0.5386, 0.8636], ["O", 0.9673, 0.3824, 0.723], ["O", 0.7604, 0.2828, 0.9194], ["O", 0.1555, 0.806, 0.8923], ["Al", 0.5659, 0.9364, 0.642], ["O", 0.513, 0.5571, 0.9631], ["B", 0.7337, 0.9086, 0.753], ["O", 0.1847, 0.7061, 0.6637], ["O", 0.1504, 0.6423, 0.8536], ["B", 0.1771, 0.0277, 0.952]]}, "structure_after_r2scan": {"lattice_angstrom": [[9.567, 5.524, 0.0], [-9.567, 5.524, 0.0], [0.0, 0.0, 48.006]], "sites_fractional": [["Ga", 0.9981, 0.4984, 0.584], ["Ga", 0.1679, 0.8345, 0.5843], ["Ga", 0.0107, 0.0045, 0.5853], ["Ga", 0.1639, 0.3349, 0.5822], ["Ga", 0.3267, 0.6625, 0.585], ["Ga", 0.3343, 0.1666, 0.5837], ["Ga", 0.4931, 0.4915, 0.5879], ["Ga", 0.6716, 0.8334, 0.5853], ["Ga", 0.4967, 0.999, 0.582], ["Ga", 0.662, 0.3269, 0.5853], ["Ga", 0.8368, 0.6661, 0.5827], ["Ga", 0.8358, 0.165, 0.5821], ["N", 0.1654, 0.6646, 0.5707], ["N", 0.3317, 0.9992, 0.5696], ["N", 0.1706, 0.1728, 0.5703], ["N", 0.3329, 0.5014, 0.5718], ["N", 0.4993, 0.8279, 0.5729], ["N", 0.4992, 0.3335, 0.571], ["N", 0.6638, 0.6628, 0.5731], ["N", 0.8377, 0.9959, 0.5713], ["N", 0.668, 0.1632, 0.5704], ["N", 0.8303, 0.4945, 0.5712], ["N", 0.0007, 0.8351, 0.5706], ["N", 0.9978, 0.3349, 0.5693], ["Ga", 0.1666, 0.6665, 0.5303], ["Ga", 0.3325, 0.9999, 0.5298], ["Ga", 0.1674, 0.1674, 0.53], ["Ga", 0.3341, 0.5006, 0.5308], ["Ga", 0.4997, 0.832, 0.5309], ["Ga", 0.4999, 0.3337, 0.5308], ["Ga", 0.6655, 0.6656, 0.5313], ["Ga", 0.8344, 0.9989, 0.5306], ["Ga", 0.6672, 0.1672, 0.5301], ["Ga", 0.8327, 0.4983, 0.5305], ["Ga", 0.0005, 0.8343, 0.5303], ["Ga", 0.9997, 0.3341, 0.5294], ["N", 0.0, 0.5, 0.517], ["N", 0.1667, 0.8333, 0.517], ["N", 0.0, 0.0, 0.517], ["N", 0.1667, 0.3333, 0.517], ["N", 0.3333, 0.6667, 0.517], ["N", 0.3333, 0.1667, 0.517], ["N", 0.5, 0.5, 0.517], ["N", 0.6667, 0.8333, 0.517], ["N", 0.5, 0.0, 0.517], ["N", 0.6667, 0.3333, 0.517], ["N", 0.8333, 0.6667, 0.517], ["N", 0.8333, 0.1667, 0.517], ["Ga", 0.0, 0.5, 0.4763], ["Ga", 0.1667, 0.8333, 0.4763], ["Ga", 0.0, 0.0, 0.4763], ["Ga", 0.1667, 0.3333, 0.4763], ["Ga", 0.3333, 0.6667, 0.4763], ["Ga", 0.3333, 0.1667, 0.4763], ["Ga", 0.5, 0.5, 0.4763], ["Ga", 0.6667, 0.8333, 0.4763], ["Ga", 0.5, 0.0, 0.4763], ["Ga", 0.6667, 0.3333, 0.4763], ["Ga", 0.8333, 0.6667, 0.4763], ["Ga", 0.8333, 0.1667, 0.4763], ["N", 0.1667, 0.6667, 0.4629], ["N", 0.3333, 1.0, 0.4629], ["N", 0.1667, 0.1667, 0.4629], ["N", 0.3333, 0.5, 0.4629], ["N", 0.5, 0.8333, 0.4629], ["N", 0.5, 0.3333, 0.4629], ["N", 0.6667, 0.6667, 0.4629], ["N", 0.8333, 1.0, 0.4629], ["N", 0.6667, 0.1667, 0.4629], ["N", 0.8333, 0.5, 0.4629], ["N", 0.0, 0.8333, 0.4629], ["N", 1.0, 0.3333, 0.4629], ["Ga", 0.1667, 0.6667, 0.4222], ["Ga", 0.3333, 1.0, 0.4222], ["Ga", 0.1667, 0.1667, 0.4222], ["Ga", 0.3333, 0.5, 0.4222], ["Ga", 0.5, 0.8333, 0.4222], ["Ga", 0.5, 0.3333, 0.4222], ["Ga", 0.6667, 0.6667, 0.4222], ["Ga", 0.8333, 1.0, 0.4222], ["Ga", 0.6667, 0.1667, 0.4222], ["Ga", 0.8333, 0.5, 0.4222], ["Ga", 0.0, 0.8333, 0.4222], ["Ga", 1.0, 0.3333, 0.4222], ["N", 0.0, 0.5, 0.4088], ["N", 0.1667, 0.8333, 0.4088], ["N", 0.0, 0.0, 0.4088], ["N", 0.1667, 0.3333, 0.4088], ["N", 0.3333, 0.6667, 0.4088], ["N", 0.3333, 0.1667, 0.4088], ["N", 0.5, 0.5, 0.4088], ["N", 0.6667, 0.8333, 0.4088], ["N", 0.5, 0.0, 0.4088], ["N", 0.6667, 0.3333, 0.4088], ["N", 0.8333, 0.6667, 0.4088], ["N", 0.8333, 0.1667, 0.4088], ["Ga", 0.0, 0.5, 0.3681], ["Ga", 0.1667, 0.8333, 0.3681], ["Ga", 0.0, 0.0, 0.3681], ["Ga", 0.1667, 0.3333, 0.3681], ["Ga", 0.3333, 0.6667, 0.3681], ["Ga", 0.3333, 0.1667, 0.3681], ["Ga", 0.5, 0.5, 0.3681], ["Ga", 0.6667, 0.8333, 0.3681], ["Ga", 0.5, 0.0, 0.3681], ["Ga", 0.6667, 0.3333, 0.3681], ["Ga", 0.8333, 0.6667, 0.3681], ["Ga", 0.8333, 0.1667, 0.3681], ["N", 0.1667, 0.6667, 0.3547], ["N", 0.3333, 1.0, 0.3547], ["N", 0.1667, 0.1667, 0.3547], ["N", 0.3333, 0.5, 0.3547], ["N", 0.5, 0.8333, 0.3547], ["N", 0.5, 0.3333, 0.3547], ["N", 0.6667, 0.6667, 0.3547], ["N", 0.8333, 1.0, 0.3547], ["N", 0.6667, 0.1667, 0.3547], ["N", 0.8333, 0.5, 0.3547], ["N", 0.0, 0.8333, 0.3547], ["N", 1.0, 0.3333, 0.3547], ["H", 0.3333, 1.0, 0.3335], ["H", 0.1667, 0.1667, 0.3335], ["H", 0.3333, 0.5, 0.3335], ["H", 0.5, 0.8333, 0.3335], ["H", 0.6667, 0.6667, 0.3335], ["H", 0.6667, 0.1667, 0.3335], ["H", 0.8333, 0.5, 0.3335], ["H", 0.0, 0.8333, 0.3335], ["H", 1.0, 0.3333, 0.3335], ["Ga", 0.9995, 0.5082, 0.9971], ["Ga", 0.1502, 0.8118, 0.0008], ["Ga", 0.0092, 0.0026, 0.0009], ["Ga", 0.1748, 0.3385, 0.9986], ["Ga", 0.3383, 0.6727, 0.0015], ["Ga", 0.3264, 0.1625, 0.0018], ["Ga", 0.4993, 0.5073, 0.001], ["Ga", 0.6733, 0.8454, 0.9993], ["Ga", 0.4953, 0.9968, 0.0006], ["Ga", 0.6639, 0.3304, 0.0004], ["Ga", 0.8312, 0.6669, 0.0011], ["Ga", 0.833, 0.1717, 0.999], ["N", 0.1689, 0.6606, 0.0156], ["N", 0.3231, 0.9911, 0.013], ["N", 0.1677, 0.1707, 0.0147], ["N", 0.3354, 0.5058, 0.0143], ["N", 0.5084, 0.8391, 0.0142], ["N", 0.4974, 0.3341, 0.012], ["N", 0.6686, 0.675, 0.0133], ["N", 0.842, 0.0088, 0.0119], ["N", 0.664, 0.1646, 0.0137], ["N", 0.829, 0.4983, 0.0133], ["N", 0.9956, 0.8307, 0.0146], ["N", 0.0029, 0.3384, 0.0105], ["Ga", 0.1668, 0.6654, 0.0549], ["Ga", 0.3314, 0.9977, 0.0538], ["Ga", 0.1666, 0.1677, 0.0546], ["Ga", 0.3329, 0.5007, 0.0542], ["Ga", 0.5013, 0.8338, 0.0543], ["Ga", 0.4999, 0.3338, 0.0538], ["Ga", 0.6673, 0.6685, 0.054], ["Ga", 0.8345, 0.0014, 0.0535], ["Ga", 0.6664, 0.166, 0.0541], ["Ga", 0.8336, 0.5, 0.0539], ["Ga", 0.9997, 0.833, 0.0546], ["Ga", 0.0013, 0.3352, 0.0525], ["N", 0.0, 0.5, 0.0674], ["N", 0.1667, 0.8333, 0.0674], ["N", 0.0, 0.0, 0.0674], ["N", 0.1667, 0.3333, 0.0674], ["N", 0.3333, 0.6667, 0.0674], ["N", 0.3333, 0.1667, 0.0674], ["N", 0.5, 0.5, 0.0674], ["N", 0.6667, 0.8333, 0.0674], ["N", 0.5, 0.0, 0.0674], ["N", 0.6667, 0.3333, 0.0674], ["N", 0.8333, 0.6667, 0.0674], ["N", 0.8333, 0.1667, 0.0674], ["Ga", 0.0, 0.5, 0.1082], ["Ga", 0.1667, 0.8333, 0.1082], ["Ga", 0.0, 0.0, 0.1082], ["Ga", 0.1667, 0.3333, 0.1082], ["Ga", 0.3333, 0.6667, 0.1082], ["Ga", 0.3333, 0.1667, 0.1082], ["Ga", 0.5, 0.5, 0.1082], ["Ga", 0.6667, 0.8333, 0.1082], ["Ga", 0.5, 0.0, 0.1082], ["Ga", 0.6667, 0.3333, 0.1082], ["Ga", 0.8333, 0.6667, 0.1082], ["Ga", 0.8333, 0.1667, 0.1082], ["N", 0.1667, 0.6667, 0.1215], ["N", 0.3333, 1.0, 0.1215], ["N", 0.1667, 0.1667, 0.1215], ["N", 0.3333, 0.5, 0.1215], ["N", 0.5, 0.8333, 0.1215], ["N", 0.5, 0.3333, 0.1215], ["N", 0.6667, 0.6667, 0.1215], ["N", 0.8333, 1.0, 0.1215], ["N", 0.6667, 0.1667, 0.1215], ["N", 0.8333, 0.5, 0.1215], ["N", 0.0, 0.8333, 0.1215], ["N", 1.0, 0.3333, 0.1215], ["Ga", 0.1667, 0.6667, 0.1623], ["Ga", 0.3333, 1.0, 0.1623], ["Ga", 0.1667, 0.1667, 0.1623], ["Ga", 0.3333, 0.5, 0.1623], ["Ga", 0.5, 0.8333, 0.1623], ["Ga", 0.5, 0.3333, 0.1623], ["Ga", 0.6667, 0.6667, 0.1623], ["Ga", 0.8333, 1.0, 0.1623], ["Ga", 0.6667, 0.1667, 0.1623], ["Ga", 0.8333, 0.5, 0.1623], ["Ga", 0.0, 0.8333, 0.1623], ["Ga", 1.0, 0.3333, 0.1623], ["N", 0.0, 0.5, 0.1756], ["N", 0.1667, 0.8333, 0.1756], ["N", 0.0, 0.0, 0.1756], ["N", 0.1667, 0.3333, 0.1756], ["N", 0.3333, 0.6667, 0.1756], ["N", 0.3333, 0.1667, 0.1756], ["N", 0.5, 0.5, 0.1756], ["N", 0.6667, 0.8333, 0.1756], ["N", 0.5, 0.0, 0.1756], ["N", 0.6667, 0.3333, 0.1756], ["N", 0.8333, 0.6667, 0.1756], ["N", 0.8333, 0.1667, 0.1756], ["Ga", 0.0, 0.5, 0.2164], ["Ga", 0.1667, 0.8333, 0.2164], ["Ga", 0.0, 0.0, 0.2164], ["Ga", 0.1667, 0.3333, 0.2164], ["Ga", 0.3333, 0.6667, 0.2164], ["Ga", 0.3333, 0.1667, 0.2164], ["Ga", 0.5, 0.5, 0.2164], ["Ga", 0.6667, 0.8333, 0.2164], ["Ga", 0.5, 0.0, 0.2164], ["Ga", 0.6667, 0.3333, 0.2164], ["Ga", 0.8333, 0.6667, 0.2164], ["Ga", 0.8333, 0.1667, 0.2164], ["N", 0.1667, 0.6667, 0.2297], ["N", 0.3333, 1.0, 0.2297], ["N", 0.1667, 0.1667, 0.2297], ["N", 0.3333, 0.5, 0.2297], ["N", 0.5, 0.8333, 0.2297], ["N", 0.5, 0.3333, 0.2297], ["N", 0.6667, 0.6667, 0.2297], ["N", 0.8333, 1.0, 0.2297], ["N", 0.6667, 0.1667, 0.2297], ["N", 0.8333, 0.5, 0.2297], ["N", 0.0, 0.8333, 0.2297], ["N", 1.0, 0.3333, 0.2297], ["H", 0.3333, 1.0, 0.251], ["H", 0.1667, 0.1667, 0.251], ["H", 0.3333, 0.5, 0.251], ["H", 0.5, 0.8333, 0.251], ["H", 0.6667, 0.6667, 0.251], ["H", 0.6667, 0.1667, 0.251], ["H", 0.8333, 0.5, 0.251], ["H", 0.0, 0.8333, 0.251], ["H", 1.0, 0.3333, 0.251], ["Al", 0.2825, 0.2909, 0.8708], ["O", 0.9428, 0.9288, 0.7135], ["O", 0.1339, 0.3257, 0.7007], ["B", 0.3064, 0.9141, 0.7775], ["O", 0.6465, 0.1001, 0.6593], ["O", 0.6577, 0.4481, 0.8987], ["O", 0.5027, 0.1289, 0.9129], ["B", 0.0645, 0.3285, 0.7236], ["Al", 0.8129, 0.9443, 0.8516], ["B", 0.0256, 0.5583, 0.8464], ["O", 0.1065, 0.2262, 0.7936], ["B", 0.2182, 0.8647, 0.918], ["O", 0.8053, 0.524, 0.6602], ["B", 0.0124, 0.1166, 0.8944], ["O", 0.0289, 0.7608, 0.6747], ["O", 0.9206, 0.5759, 0.9123], ["O", 0.182, 0.9549, 0.9286], ["Al", 0.4555, 0.1183, 0.8741], ["Al", 0.6043, 0.0695, 0.7699], ["Al", 0.8989, 0.801, 0.6882], ["B", 0.9892, 0.2335, 0.6327], ["O", 0.3181, 0.1272, 0.9623], ["O", 0.7911, 0.1652, 0.9598], ["O", 0.145, 0.464, 0.6625], ["Al", 0.2021, 0.9575, 0.8304], ["B", 0.9862, 0.9603, 0.7396], ["O", 0.635, 0.2741, 0.9619], ["O", 0.1021, 0.2831, 0.7473], ["O", 0.1913, 0.0453, 0.6627], ["O", 0.0556, 0.6821, 0.9708], ["O", 0.4356, 0.1366, 0.6719], ["B", 0.7748, 0.5716, 0.637], ["B", 0.0752, 0.8272, 0.7563], ["Al", 0.7888, 0.2685, 0.7197], ["B", 0.1674, 0.8015, 0.6788], ["B", 0.3051, 0.708, 0.6498], ["O", 0.2667, 0.9187, 0.6905], ["O", 0.9924, 0.4992, 0.8202], ["O", 0.0252, 0.5114, 0.6242], ["B", 0.959, 0.8465, 0.8307], ["O", 0.7675, 0.646, 0.706], ["O", 0.273, 0.6153, 0.6263], ["O", 0.676, 0.864, 0.6255], ["Al", 0.6736, 0.691, 0.9494], ["B", 0.1362, 0.4825, 0.6335], ["O", 0.2947, 0.9341, 0.8049], ["Al", 0.0366, 0.6734, 0.6393], ["B", 0.7178, 0.0485, 0.8203], ["Al", 0.2877, 0.7675, 0.8752], ["O", 0.1537, 0.2075, 0.8962], ["O", 0.6688, 0.9786, 0.8454], ["O", 0.3271, 0.13, 0.6216], ["O", 0.4528, 0.3437, 0.9271], ["Al", 0.6844, 0.4855, 0.6873], ["O", 0.3093, 0.8264, 0.9274], ["Al", 0.9152, 0.5903, 0.9479], ["B", 0.7487, 0.874, 0.651], ["O", 0.2283, 0.2461, 0.8357], ["Al", 0.4764, 0.2042, 0.9423], ["O", 0.6598, 0.1027, 0.8042], ["O", 0.358, 0.4755, 0.8705], ["O", 0.8666, 0.7714, 0.8882], ["O", 0.3472, 0.7145, 0.9646], ["O", 0.6711, 0.4697, 0.7533], ["O", 0.7542, 0.1182, 0.7038], ["B", 0.3761, 0.8363, 0.9528], ["B", 0.0951, 0.3378, 0.6746], ["B", 0.3744, 0.5701, 0.8898], ["O", 0.44, 0.2853, 0.8791], ["O", 0.9416, 0.7209, 0.7531], ["O", 0.4901, 0.9981, 0.62], ["O", 0.1847, 0.813, 0.7637], ["O", 0.9272, 0.0719, 0.9179], ["B", 0.0585, 0.4345, 0.8104], ["O", 0.8709, 0.1566, 0.6191], ["Al", 0.972, 0.0411, 0.7947], ["O", 0.9572, 0.0727, 0.8681], ["O", 0.0653, 0.9911, 0.9654], ["O", 0.6546, 0.6823, 0.9147], ["B", 0.3018, 0.0422, 0.6756], ["O", 0.7086, 0.9378, 0.6712], ["Al", 0.9742, 0.7033, 0.8826], ["O", 0.6301, 0.2985, 0.6219], ["O", 0.6528, 0.5603, 0.6287], ["O", 0.8271, 0.8142, 0.8323], ["B", 0.7747, 0.2869, 0.9504], ["B", 0.6756, 0.3651, 0.7413], ["Al", 0.57, 0.8967, 0.8785], ["O", 0.698, 0.8375, 0.879], ["O", 0.1205, 0.3857, 0.8285], ["O", 0.4124, 0.7122, 0.8818], ["O", 0.0747, 0.0442, 0.6214], ["O", 0.6798, 0.9719, 0.7575], ["O", 0.661, 0.2183, 0.8769], ["O", 0.4347, 0.9391, 0.8718], ["B", 0.1579, 0.2899, 0.8216], ["B", 0.7109, 0.0634, 0.6791], ["O", 0.6838, 0.2469, 0.751], ["B", 0.0895, 0.3123, 0.7736], ["O", 0.845, 0.0507, 0.8143], ["O", 0.038, 0.8046, 0.8454], ["O", 0.4287, 0.9837, 0.7635], ["O", 0.8827, 0.4206, 0.9606], ["Al", 0.767, 0.6514, 0.7439], ["O", 0.3495, 0.5406, 0.9171], ["O", 0.9031, 0.9841, 0.76], ["O", 0.8006, 0.6481, 0.9619], ["O", 0.2329, 0.3401, 0.9638], ["O", 0.1015, 0.9647, 0.7511], ["O", 0.5293, 0.4435, 0.6696], ["O", 0.4614, 0.9684, 0.963], ["O", 0.1125, 0.3499, 0.6198], ["O", 0.8276, 0.8196, 0.657], ["O", 0.6561, 0.028, 0.908], ["O", 0.7098, 0.8671, 0.9591], ["Al", 0.5128, 0.1514, 0.6396], ["O", 0.9998, 0.2194, 0.6606], ["O", 0.163, 0.818, 0.6212], ["O", 0.2984, 0.0597, 0.8567], ["O", 0.0609, 0.411, 0.7823], ["O", 0.8863, 0.6521, 0.6198], ["O", 0.418, 0.436, 0.6239], ["O", 0.4332, 0.7914, 0.6577], ["O", 0.7029, 0.3691, 0.7115], ["Al", 0.7753, 0.0278, 0.9352], ["B", 0.5214, 0.3684, 0.9005], ["B", 0.7421, 0.7589, 0.8943], ["O", 0.0513, 0.9593, 0.8124], ["O", 0.6993, 0.7611, 0.7527], ["Al", 0.3669, 0.4396, 0.9417], ["Al", 0.7916, 0.4141, 0.892], ["B", 0.524, 0.4717, 0.6424], ["B", 0.6472, 0.1578, 0.9045], ["B", 0.1955, 0.0712, 0.6345], ["O", 0.9128, 0.5317, 0.8637], ["O", 0.965, 0.365, 0.7237], ["O", 0.7633, 0.2797, 0.9199], ["O", 0.1585, 0.7999, 0.8929], ["Al", 0.5718, 0.9332, 0.6422], ["O", 0.5145, 0.5557, 0.9636], ["B", 0.7423, 0.8969, 0.7559], ["O", 0.1896, 0.7036, 0.6638], ["O", 0.1595, 0.6411, 0.8539], ["B", 0.1832, 0.0258, 0.9521]]}, "definitions": "The barrier for holes is the channel's valence edge less the insulator's, and that for electrons is the insulator's conduction edge less the channel's. By our own rule, the glass's valence edge passes over one filled level for every 20 anions, which in oxides usually puts it 0.2 to 0.7 eV under the highest, and with nitrogen can put it further. Its conduction edge passes over up to as many empty levels that are spread over fewer than ten atoms.", "run_times": ["r²SCAN and HSE06 on the channel's crystal (4 atoms): 11 s on 16 vCPUs (Intel Xeon).", "melt, quench and vibrations of the glass with PET-MAD, 6 runs (125 atoms): 2,730 to 4,845 s each on 4 vCPUs (AMD EPYC).", "r²SCAN relaxation of the glass in the DFT code, 6 runs (125 atoms): 120 to 436 s each on 16 vCPUs (AMD EPYC, Intel Xeon).", "levels of the glass in the DFT code, once with HSE06 and twice with dielectric-dependent PBE0, 6 runs (125 atoms): 251 to 324 s each on 16 vCPUs (AMD EPYC, Intel Xeon).", "melt and quench of the insulator on the channel with PET-MAD, 10 runs (312 atoms): 1,306 to 6,150 s each on 16 vCPUs (AMD EPYC, Intel Xeon).", "r²SCAN relaxation of the stack in the DFT code, 10 runs (402 atoms): 336 to 803 s each on 16 vCPUs (AMD EPYC, Intel Xeon)."]}